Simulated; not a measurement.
{"formula": "Ti2V3W2", "space_group": "R-3m", "property": "Bader charges", "method": {"name": "r²SCAN, with Bader's analysis of the density", "program": "our DFT code", "known_error": "In our tests on over 100 crystals, our DFT code's and VASP's mean charges of an element differed by 0.01 e in the median, and by about 0.3 e at most, in perchlorates, where our DFT code's match a calculation with all the electrons."}, "notes": ["Sites are numbered by element in the order of the structure's list, and are given only where an element's atoms differ by 0.05 e or more.", "A Bader charge is not an oxidation state: in a salt it's usually smaller, and in an alloy it also counts how the atoms share the space.", "Our own script averages the atoms' charges, and gives any maximum of the density on a bond between two like atoms of a non-metal or metalloid to those atoms.", "Electrons between the atoms, as in an electride, count as an atom's unless the density has a maximum there.", "The values leave out spin–orbit coupling.", "The remaining notes are on the crystal's structure and ground state.", "A non-collinear magnetic order, of which none was calculated, may be lower.", "r²SCAN can give a metal moments that are too large, or that the real one lacks, and can choose the wrong order.", "r²SCAN's large moments on V made several metals' volumes over 5% too large in our tests."], "structure": {"cell": {"a": 4.398, "c": 19.078}, "sites": [["Ti", "6c", 0, 0, 0.425], ["V", "3a", 0, 0, 0], ["V", "6c", 0, 0, 0.2866], ["W", "6c", 0, 0, 0.1432]], "relaxed_in": "r²SCAN", "starting_structure": "a calculated one from the Alexandria database"}, "values": {"mean_charges_e": {"Ti": 1.06, "V": 0.08, "W": -1.18}, "charges_of_unlike_sites_e": {"V1": 0.13, "V2": 0.06}, "mean_basin_volumes_Å3": {"Ti": 10.7, "V": 14.1, "W": 21.4}}, "ground_state": {"method": "r²SCAN", "program": "our DFT code", "energy_above_hull_meV_per_atom": 33, "magnetic_order": "antiferromagnetic"}, "run_times": {"this_property": ["Our DFT code, r²SCAN single point with Bader charges (14 atoms, 432 k-points, spin-polarised): 34 s on 16 vCPUs (Intel Xeon)."]}}